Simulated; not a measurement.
{"formula": "Ta3TeI4Cl3", "space_group": "P3m1", "property": "effective masses", "method": {"name": "r²SCAN+rVV10 without spin–orbit coupling or phonons, as the bare bands' conductivity masses, averaged over each edge's carriers at 300 K", "program": "The DFT code and BoltzTraP2 26.3.1", "known_error": "We have no test on bands as narrow as its holes', whose masses depend strongly on the functional, and whose real carriers often hop as small polarons, while in our tests the electrons' masses of 12 semiconductors were 8% off HSE06's."}, "notes": ["A carrier's mass is the harmonic mean over directions.", "The distance to the next band is the least at one k-point, among the states within 0.1 eV of the edge.", "Spin–orbit coupling on its heavy atoms can change the masses markedly."], "caution": "The crystal's structure or ground state is in some doubt; see the notes after the results.", "values": {"electron_mass_mₑ": 2.1, "electron_masses_by_direction_mₑ": {"in the ab plane": 3.1, "along c": 1.2}, "electron_density_of_states_mass_mₑ": 4.6, "effective_density_of_conduction_states_at_300_K_per_cm3": 2.5e+20, "conduction_bottom_at": "M", "distance_to_the_next_conduction_band_eV": 0.9, "hole_mass_mₑ": 9.6, "hole_masses_by_direction_mₑ": {"in the ab plane": 9.3, "along c": 10}, "hole_density_of_states_mass_mₑ": 16, "effective_density_of_valence_states_at_300_K_per_cm3": 1.6e+21, "valence_top_at": "M", "distance_to_the_next_valence_band_eV": 0.0}, "structure": {"cell": {"a": 7.432, "c": 6.725}, "sites": [["Ta", "3d", 0.1295, 0.8705, 0], ["Te", "1a", 0, 0, 0.3165], ["I", "1b", "1/3", "2/3", 0.7656], ["I", "3d", 0.5026, 0.4974, 0.225], ["Cl", "3d", 0.8432, 0.1568, 0.7695]], "relaxed_in": "r²SCAN+rVV10", "starting_structure": "a calculated one, made by putting other elements into a structure from the Materials Project or the Crystallography Open Database and relaxing it with the learned potential PET-OMat"}, "ground_state": {"method": "r²SCAN+rVV10", "program": "dft", "energy_above_hull_meV_per_atom": 6, "magnetic_order": "none"}, "notes_on_the_results": {"notes": ["The remaining notes are on the crystal's structure and ground state.", "At its size, the gap in r²SCAN+rVV10 is typically 20 to 40% too narrow, by our tests, and can be under half the real one."]}, "run_times": {"this_property": ["r²SCAN+rVV10 single point with band energies, 5 runs (11 atoms, 5×5×5 k-mesh): from 15 s (bands at 27 k-points) to 65 s (bands at 320 k-points) on 16 vCPUs (Intel Xeon), summing to 3.1 min.", "r²SCAN+rVV10 single point with band energies (11 atoms, 5×5×5 k-mesh, bands at 1 k-point): 13 s on 4 vCPUs (Intel Xeon).", "BoltzTraP2, band interpolation and Boltzmann transport (11 atoms, 3 bands, 344 irreducible k-points): 4 s on 4 vCPUs (Intel Xeon).", "Together these used 51 vCPU-minutes."]}}